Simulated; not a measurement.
{"formula": "KGaH4", "space_group": "Pnma", "property": "point defect", "of": {"defect": "Mg on Ga's site"}, "method": {"name": "r²SCAN supercell at one k-point, searched from several starting structures in PBEsol, corrected for its size, and set against HSE06's band edges", "program": "VASP 6.6.1, with our DFT code for the band edges and the permittivity, and pydefect 0.10.1 for the correction", "known_error": "Twenty-four acceptors' levels were 0.26 eV from measured ones on average, and mostly too deep; formation energies were 0.5 eV off for Schottky and Frenkel pairs, nearly all in halides, and a like calculation of neutral oxygen vacancies was 0.8 eV off."}, "notes": ["Charges from +3 to −1 were calculated, in a supercell of 96 atoms whose images lie 11.5 Å apart. There, at one mean-value k-point, away from Γ, VASP relaxed 14 defect structures with PBEsol, and then, with r²SCAN, the best at each charge that the defect held. A relaxation stops, often at its first step in the second functional, once it is predicted to gain under 4 meV more in the first or 8 meV in the second, and that gain is counted. One that runs out of steps may have up to 50 meV left. The size correction (after Kumagai and Oba) uses a static permittivity of 6.0 to 8.2 by axis.", "This Mg has no valence electron left to give once the defect's charge is −1, so at +1 the further holes are on the host's atoms. Only the nearest neighbours are listed, so longer bonds may be left out.", "The remaining notes are on the crystal's structure and ground state.", "The gap in r²SCAN is typically 20 to 30% too narrow, by our tests."], "caution": "Some of these results are doubtful; see the notes after them.", "values": {"stable_charges": null, "transition_levels": null, "formation_energy_with_fermi_level_at_valence_band_top_eV": null, "formation_energy_with_fermi_level_in_mid_gap_eV": null}, "structure": {"cell": {"a": 8.944, "b": 5.511, "c": 7.213}, "sites": [["K", "4c", 0.1793, 0.25, 0.1651], ["Ga", "4c", 0.0668, 0.25, 0.6905], ["H", "4c", 0.1998, 0.25, 0.546], ["H", "4c", 0.4078, 0.25, 0.904], ["H", "8d", 0.0835, 0.0175, 0.8198]], "relaxed_in": "r²SCAN", "starting_structure": "a measured one, of the deuterated compound, from the Crystallography Open Database"}, "ground_state": {"method": "r²SCAN", "program": "our DFT code", "energy_above_hull_meV_per_atom": 0, "magnetic_order": "none"}, "notes_on_the_results": {"notes": ["The band edges are HSE06's, by our DFT code, 6.2 eV apart. Aligned by the mean electrostatic potential, HSE06's valence-band top lies 0.43 eV below r²SCAN's, and its conduction-band bottom 0.26 eV above r²SCAN's, whose gap is 5.54 eV with the supercell's settings. Unless it is said below, a deep level stays put while those edges move, so its depth changes by that edge's shift.", "The defect's levels aren't settled, since at a charge of +3 the whole cell rearranged. Started from the same rearrangement, the perfect supercell gains nothing that matters in PBEsol, so the rearrangement is the defect's own, and reaches too far for this cell.", "The study goes on without counting those runs of the defect, so none of the numbers below is settled. That leaves no calculated state at a charge of +3, though one there may be stable. It may lie far lower, so any formation energy below may be far too high, and any charge beyond those that were calculated is a guess. As the Fermi level rises through the gap, the defect's charge goes from +2 to +1, then −1. (+2/+1) lies 0.84 eV above the valence-band top and 5.40 eV below the conduction-band bottom. (+1/−1) lies 3.51 eV above the valence-band top and 2.73 eV below the conduction-band bottom. It takes more than one electron at once (negative U), and there the charge 0 lies 0.63 eV higher. A missing state could only deepen the acceptor level.", "At a charge of −1, it has 4 H at 1.82 Å, where Ga had 4 H at 1.59 Å. At a charge of +1, it has 4 H at 1.76 to 2.01 Å, where Ga had 4 H at 1.59 Å (of which 2 H are now 2.50 to 2.73 Å away), and lies 0.7 Å off the site, and 2 H atoms have moved 2.2 to 2.4 Å off their sites, and two H have formed a bond of 0.74 Å. At a charge of +2, with one unpaired electron and 59% of the atoms' spin on two H, it has 4 H at 1.76 to 1.99 Å, where Ga had 4 H at 1.59 Å (of which 2 H are now 2.81 to 3.12 Å away), and lies 1.1 Å off the site, and 3 H atoms have moved 1.9 to 2.4 Å off their sites, and two H have formed a bond of 0.73 Å.", "Formation energy, not settled: 1.56 eV with the Fermi level in mid-gap (−2.40 eV at the valence-band top and −0.77 eV at the conduction-band bottom), with chemical potentials, counted from the elements at 0 K, of −0.83 eV for Mg and −0.40 eV for Ga, in equilibrium with solid KGaH₂ (structure by analogy) and solid KMgH₃ from the Materials Project. By these energies the crystal can't form from H₂ at 1000 K and 1 bar (−0.71 eV for H), so the growth that needs the least of that gas is taken, whether or not it is the best. Where the energy is below zero, the defect would form until it had moved the Fermi level.", "At a charge of +3 at least one starting structure didn't settle, or rearranged the whole cell, and is left out.", "These further numbers aren't settled. A state at a charge of +3 isn't counted, since the whole cell rearranged. If it is counted, then by r²SCAN's own states, at +3, +2, +1, 0 and −1, (+3/+1) lies 2.50 eV above the valence-band top.", "The remaining notes are on the crystal's structure and ground state.", "An estimate puts this formula's other structure higher. It rests on a stored DFT result in ABINIT's r²SCAN, shifted by a fit to the scale of our DFT code's r²SCAN. Only the shift depends on a structure that a learned potential relaxed."]}, "run_times": {"this_property": ["Our DFT code, r²SCAN single point (24 atoms, 36 k-points): 10 s on 4 vCPUs (AMD EPYC).", "Our DFT code, HSE06 single point with band energies (24 atoms, 16 k-points, bands at 5 k-points): 77 s on 16 vCPUs (AMD EPYC).", "Our DFT code, r²SCAN single point with band energies (24 atoms, 64 k-points, bands at 4 k-points): 13 s on 4 vCPUs (AMD EPYC).", "Our DFT code, r²SCAN DFPT Γ-point phonons, permittivity and Born charges with their ground state (24 atoms, 36 k-points, further k-points of its own for the field's response): 31 s on 16 vCPUs (AMD EPYC).", "pydefect, finite-size charge corrections, 17 runs: 2 to 3 s each on 4 vCPUs, summing to 46 s.", "Its runs, timed or not, include those on the perfect crystal, and any on an element, but not those behind its hull of competing phases."]}}